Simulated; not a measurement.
{"formula": "Ni2VGa", "space_group": "Fm-3m", "property": "orbital make-up of the electronic states", "method": {"name": "r²SCAN, with Löwdin's projections of the states", "program": "our DFT code", "known_error": "In our tests on 61 crystals, our DFT code and VASP agreed within 0.05 eV on a centre and 1 point on a share nine times in ten, but another choice of orbitals often changes a share by 10 to 60% of itself, and typically moves a centre by 0.1 eV, or by 0.3 for an early metal's d and 0.7 for a metal's p."}, "notes": ["Our DFT code projects the states on free atoms' orbitals, made orthogonal by Löwdin's method, and our own script averages over energy, so counts and shares are approximate.", "A shell's centre is the mean energy of the middle 80% of its filled states, over all its element's atoms, and its marks are the means around their 10% and 90% points. Its count includes its share of the bonds, so a formally empty shell has one too.", "Energies are from the Fermi level, and states are counted down to −12 eV, or −17 for V 3d, Ga 4s and Ga 4p. A shell may have gaps between its marks, so its centre is a mean and needn't be a level. Weight in a distant band can pull a mark far out, and the centre too.", "Densities of states are of both spins, and are converged to about 5%, except beside narrow peaks and in dips. Those at the Fermi level are averaged over about 0.1 eV, so beside a steep edge they take in its tail.", "The rest of the states lies in shells that aren't named, such as most elements' outer s, or in no orbital, as between the atoms. Most metals' empty p shells aren't projected on, so their neighbours' counts and shares take in part of that weight."], "values": {"filled_shells": {"Ni 3d": {"electrons_per_atom": 8.8, "centre_eV": -2.36, "lower_mark_eV": -3.8, "upper_mark_eV": -0.8}, "V 3d": {"electrons_per_atom": 3.9, "centre_eV": -2.42, "lower_mark_eV": -4.9, "upper_mark_eV": -0.2}, "Ga 4s": {"electrons_per_atom": 1.2, "centre_eV": -8.01, "lower_mark_eV": -9.7, "upper_mark_eV": -4.2}, "Ga 4p": {"electrons_per_atom": 2.8, "centre_eV": -4.02, "lower_mark_eV": -6.5, "upper_mark_eV": -1.2}}, "states_at_the_fermi_level_per_eV_per_atom": 0.71, "mean_states_per_eV_per_atom_in_ranges_from_the_fermi_level": {"−1.5 to 0 eV": 0.71, "−0.3 to 0 eV": 1.11, "0 to 0.3 eV": 0.54, "0 to 1.5 eV": 1.0}, "shares_at_the_fermi_level_percent": {"V 3d": 45, "Ni 3d": 44, "Ga 4p": 7, "the rest": 4}, "states_at_the_fermi_level_per_eV_per_atom_of_its_element": {"Ni 3d": 0.63, "V 3d": 1.3, "Ga 4s": 0.013, "Ga 4p": 0.19}}, "structure": {"cell": {"a": 5.741}, "sites": [["Ni", "8c", 0.25, 0.25, 0.25], ["V", "4a", 0, 0, 0], ["Ga", "4b", 0.5, 0.5, 0.5]], "relaxed_in": "r²SCAN", "starting_structure": "a measured one from the Crystallography Open Database"}, "ground_state": {"method": "r²SCAN", "program": "our DFT code", "energy_above_hull_meV_per_atom": 15, "magnetic_order": "none"}, "notes_on_the_results": {"notes": ["Within 1.5 eV of the Fermi level the density of states, per eV and atom and averaged over about 0.1 eV, is highest (2.14) at +0.70 eV. It stays above half of that from +0.48 to +1.03 eV. Within 1.5 eV of the Fermi level it is lowest (0.10) at −1.15 eV."]}, "run_times": {"this_property": ["Our DFT code, r²SCAN single point with density of states (4 atoms, 11×11×11 k-mesh, 20×20×20 k-mesh for the density of states): 7 s on 4 vCPUs (AMD EPYC)."]}}